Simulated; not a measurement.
{"formula": "Ti2FePdBi2", "space_group": "I-42d", "property": "Bader charges", "method": {"name": "r²SCAN, with Bader's analysis of the density", "program": "our DFT code", "known_error": "In our tests on over 100 crystals, our DFT code's and VASP's mean charges of an element differed by 0.01 e in the median, and by about 0.3 e at most, in perchlorates, where our DFT code's match a calculation with all the electrons."}, "notes": ["A Bader charge is not an oxidation state: in a salt it's usually smaller, and in an alloy it also counts how the atoms share the space.", "Our own script averages the atoms' charges, and gives any maximum of the density on a bond between two like atoms of a non-metal or metalloid to those atoms.", "The values leave out spin–orbit coupling.", "The remaining notes are on the crystal's structure and ground state.", "r²SCAN puts the magnetic metals Cr, Fe and Co too low in energy beside many of their compounds, so one that has been made can seem unstable, most of all where that element is among its competing phases.", "Without spin–orbit coupling, the gap in r²SCAN of a compound of Pb, Bi or Po can be far wider than the real one, as it is in PbTe and Bi₂Te₃.", "r²SCAN can choose the wrong magnetic order, or give one to a crystal that really has none."], "values": {"mean_charges_e": {"Ti": 1.29, "Fe": -0.61, "Pd": -1.13, "Bi": -0.42}, "mean_basin_volumes_Å3": {"Ti": 12.5, "Fe": 16.4, "Pd": 22.1, "Bi": 28.1}}, "structure": {"cell": {"a": 6.231, "c": 12.333}, "sites": [["Ti", "8d", 0.2357, 0.25, 0.125], ["Fe", "4a", 0, 0, 0], ["Pd", "4b", 0, 0, 0.5], ["Bi", "8d", 0.7611, 0.25, 0.125]], "relaxed_in": "r²SCAN", "starting_structure": "a calculated one from the Open Quantum Materials Database"}, "ground_state": {"method": "r²SCAN", "program": "our DFT code", "energy_above_hull_meV_per_atom": 46, "magnetic_order": "ferrimagnetic"}, "run_times": {"this_property": ["Our DFT code, r²SCAN single point with Bader charges (12 atoms, 144 k-points, spin-polarised): 1.9 min on 4 vCPUs (AMD EPYC)."]}}